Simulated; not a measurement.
{"material": "amorphous Zr₅₈La₃₀Si₁₂ oxide", "nominal_atomic_percent": {"La": 10.53, "O": 64.91, "Si": 4.21, "Zr": 20.35}, "how_its_cells_were_made": "The learned potential PET-MAD-S 1.6 cooled 6 melts of about 98 atoms (starting temperature 3800 to 4500 K) at 84 to 98 K/ps, with its pressure corrected to DFT's, to 45% of their starting temperature, and then to 300 K in a few ps. VASP, in r²SCAN+rVV10 without spin, then relaxed each glass's atoms and volume at 0 K. Springs kept the hot anions from pairing. So fast a quench leaves more disorder than a real glass has, and the composition may really crystallise or unmix.", "cell": "Number 6 of 6. One cell's values scatter about the glass's.", "atoms_in_the_cell": {"La": 10, "O": 63, "Si": 4, "Zr": 20}, "structure": {"method": "A learned potential's quench, last relaxed in r²SCAN+rVV10 by our DFT code.", "cubic_cell_side_angstrom": 10.89, "positions_angstrom": {"La": [[10.48, 5.99, 7.38], [4.04, 1.51, 0.76], [1.83, 3.12, 4.91], [3.38, 1.08, 7.78], [0.95, 7.18, 4.36], [8.29, 1.66, 0.68], [2.86, 7.82, 7.78], [9.76, 4.53, 2.63], [5.9, 3.98, 2.73], [7.35, 9.91, 6.64]], "O": [[3.78, 10.55, 4.66], [10.19, 1.93, 9.81], [4.65, 4.99, 4.69], [5.21, 1.18, 2.99], [3.94, 10.1, 1.85], [9.3, 6.4, 1.26], [5.39, 8.41, 0.54], [5.7, 8.29, 3.13], [3.64, 3.39, 2.2], [0.03, 2.55, 1.33], [3.7, 10.78, 9.9], [1.73, 5.91, 8.32], [4.13, 2.74, 9.44], [9.22, 0.09, 5.16], [3.14, 3.48, 6.99], [2.87, 8.15, 3.28], [0.56, 8.04, 6.62], [2.71, 8.34, 10.16], [7.76, 7.6, 10.44], [4.72, 5.28, 7.88], [10.48, 2.41, 3.89], [7.75, 0.34, 2.94], [6.18, 0.12, 0.43], [1.38, 2.65, 8.87], [9.12, 4.13, 8.37], [7.48, 9.99, 9.13], [8.93, 3.87, 0.42], [4.17, 2.06, 5.4], [7.4, 5.05, 6.48], [7.29, 6.0, 3.25], [7.03, 5.35, 9.11], [8.66, 2.5, 6.55], [4.15, 6.22, 2.2], [3.85, 5.1, 10.54], [0.74, 9.72, 4.48], [9.58, 10.03, 7.69], [0.84, 1.21, 6.51], [6.12, 2.82, 0.47], [6.55, 3.07, 4.93], [1.34, 4.85, 3.24], [3.03, 7.09, 5.59], [6.45, 3.12, 7.92], [10.13, 6.8, 9.65], [8.09, 2.9, 2.79], [0.38, 3.91, 6.59], [1.65, 1.14, 0.03], [5.99, 7.28, 5.8], [10.44, 8.19, 2.72], [8.23, 7.53, 7.54], [9.77, 5.9, 4.92], [10.57, 9.32, 10.36], [5.19, 8.05, 8.59], [10.3, 0.24, 2.22], [1.68, 10.08, 8.09], [1.77, 1.28, 3.03], [8.42, 8.53, 4.83], [6.35, 0.46, 5.15], [1.6, 9.38, 1.33], [1.5, 3.93, 10.84], [1.62, 6.72, 1.16], [6.62, 5.4, 0.67], [7.92, 8.99, 1.92], [5.25, 10.62, 7.77]], "Si": [[0.71, 2.45, 10.56], [7.87, 3.71, 7.36], [4.89, 0.87, 4.56], [0.21, 1.56, 2.62]], "Zr": [[6.28, 6.65, 7.78], [9.25, 9.75, 3.38], [6.08, 10.13, 2.22], [4.48, 7.01, 4.24], [5.53, 9.8, 9.65], [2.71, 4.29, 8.92], [8.62, 5.53, 10.37], [7.91, 6.64, 5.01], [2.6, 4.9, 1.52], [8.07, 1.76, 4.49], [10.86, 7.74, 0.83], [3.42, 8.08, 1.21], [2.33, 10.16, 3.25], [0.2, 10.1, 6.46], [1.66, 10.1, 10.21], [5.09, 3.84, 6.26], [8.98, 8.66, 9.2], [6.9, 7.25, 1.46], [5.6, 4.17, 9.98], [10.57, 2.43, 7.67]]}}, "density": {"method": "The volume that VASP's r²SCAN+rVV10 gave after the learned potential's quench.", "known_error": "It was 4% from the measured density (root mean square) in 45 oxide glasses and dense films.", "g_per_cm3": 5.57}, "thermal_conductivity": {"method": "Calculated by the harmonic theory of Allen and Feldman, in r²SCAN+rVV10 without spin, by our plane-wave PAW DFT code. That relaxed the cell's atoms again at its volume, to 0.003 eV/Å, and found its force constants by perturbation theory, at 500 eV and Γ. They were interpolated to 4×4×4 wavevectors, with the long-ranged forces of the Born charges. A mode's diffusivity sums its couplings to the others by the heat flux, and we gave that sum's delta function a Gaussian's standard deviation of 1.1 meV, which is four spacings of the lower half of the modes. The modes have Bose–Einstein statistics, and the structure is frozen at every temperature. Anharmonicity, the long free paths of sound waves, any electrons' heat and a film's interfaces are left out.", "known_error": "It usually reads low, and it failed its check on films. For about 55 bulk oxide glasses at room temperature, it gave a median 0.8 of the measured value, and 0.65 to 1.1 for eight in ten. About a quarter of those were measured as diffusivities, which we multiplied by our own heat capacities. For 19 oxide and nitride films the median was 0.8 too, but that range was 0.5 to 1.6, and it predicted the changes between one laboratory's films no better than assuming none. In–Zn and In–Ga–Zn oxides read 0.45 to 0.75, and no oxide of Hf or Zr could be checked. Other temperatures are nearly unchecked, and the cold values can be much lower still, as Si₃N₄'s was at 100 K.", "at_300_k_w_per_m_k": 0.855, "along_x_y_and_z_at_300_k_w_per_m_k": [0.837, 0.847, 0.881], "by_temperature_w_per_m_k": {"100 K": 0.424, "150 K": 0.593, "200 K": 0.713, "250 K": 0.797, "300 K": 0.855, "400 K": 0.926, "500 K": 0.965, "600 K": 0.989}}, "dielectric_response": {"method": "Perturbation theory in r²SCAN+rVV10 by our DFT code, on a shifted 2×2×2 mesh, with the ions' part from the harmonic modes at Γ. One soft mode can dominate that part in a cell.", "known_error": "These weren't themselves checked against measurements. In 356 oxide cells both constants were a median 2% above those of a method in VASP, whose static constant erred by about 25% against measured oxides. That one was 1.6 to 1.8 times too high for five of nine films with much La or Zr, and only 0.4 to 0.6 of the four highest measured constants, those of Nb₂O₅, SrTa₂O₆, LaLuO₃ and a bismuth borate.", "electronic_dielectric_constant": 4.34, "static_dielectric_constant": 21.9, "mean_born_charges_e": {"La": 4.23, "O": -2.49, "Si": 3.5, "Zr": 5.04}}, "run_times": ["r²SCAN+rVV10 relaxation, perturbation theory with a field and Allen–Feldman sums in our DFT code (97 atoms): 555 s on 16 vCPUs (Intel Xeon)."]}